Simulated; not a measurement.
{"formula": "YCo3O6", "space_group": "C2/m", "property": "refractive index and optical absorption", "method": {"name": "r²SCAN+U by independent particles, moved to HSE06's gap, without excitons, local fields, phonons or spin–orbit coupling", "program": "dft"}, "notes": ["The onsets share the error of HSE06's gap. In our tests on eight compounds of Cr, Fe, Co or Ni without moments, HSE06's gap was always wider than the measured one, by 0.5 to 2.3 eV, about as much as it lay above plain r²SCAN's.", "Coordinates of k are in the reciprocal axes of the conventional cell.", "The remaining notes are on the crystal's structure and ground state.", "In a compound of low-spin Fe, Co or Ni without moments, the gap in r²SCAN+U can be too wide as well as too narrow."], "caution": "Some of these results are doubtful; see the notes after them.", "structure": {"cell": {"a": 4.877, "b": 8.441, "c": 5.483, "beta": 107.16}, "sites": [["Y", "2a", 0, 0, 0], ["Co", "2d", 0, 0.5, 0.5], ["Co", "4h", 0, 0.1685, 0.5], ["O", "4i", 0.2269, 0, 0.6914], ["O", "8j", 0.2325, 0.335, 0.6935]], "relaxed_in": "r²SCAN+U (U = 2.3 eV on Co)", "starting_structure": "a guess, made by putting other elements into another crystal's structure, and relaxing or resizing it with learned potentials"}, "values": {"refractive_index_at_long_wavelengths": 2.21, "electronic_permittivity": 4.87, "refractive_index_at_589_nm": 2.29, "refractive_index_at_589_nm_by_polarisation": {"perpendicular to the ab plane": 2.19, "along a": 2.33, "along b": 2.33}, "birefringence_at_long_wavelengths": 0.121, "birefringence_at_589_nm": 0.14, "abbe_number": 20, "onset_of_direct_absorption_at_1_per_μm_eV": 4.24, "onset_above_band_gap_eV": 0.08, "onset_of_direct_absorption_at_10_per_μm_eV": 4.37, "direct_absorption_at_589_nm_per_μm": 0, "efficiency_of_an_ideal_solar_cell_0.5_μm_thick_by_direct_absorption_percent": 0.0}, "ground_state": {"method": "r²SCAN+U", "program": "dft", "energy_above_hull_meV_per_atom": 20, "magnetic_order": "none"}, "notes_on_the_results": {"notes": ["The shift to HSE06's gap, of 1.33 eV, is probably set by d or f levels. It would then be false for the other transitions, and this spectrum far from the real one.", "Every transition is moved up by 1.33 eV, which makes the least direct gap 4.24 eV, as in HSE06. The band gap in HSE06 is 4.16 eV, and without phonons nothing is absorbed between the two.", "The transition across r²SCAN+U's least direct gap, at a point near k = (0.44, 0, −0.49), is weak: its Kane energy 2|p|²/m is 0.33 eV, as a mean over polarisations. The first transition at that point whose mean Kane energy is 1 eV or more lies 1.53 eV higher.", "The polarisations' onsets lie close together: their spread, from where one reaches 1 per μm to where all do, is 0.02 eV.", "Up to 11 eV, the mean ε₂, smoothed, has peaks of 7.2 at 6.0 eV, 7.2 at 7.4 eV and 3.6 at 9.6 eV.", "If this gap lies between the filled and the empty d levels of Co, HSE06 may overstate it, since in pyrite it sets such levels over 1 eV farther apart than GW does (Zhang and Jiang, 2021, Front. Chem. 9, 747972). The onsets would then be too high, and the index too low."], "on_the_method": {"known_error": "In our test on pyrite, in which so large a shift was set by d levels, this method put the edge of absorption over 1 eV too high."}}, "run_times": {"this_property": ["HSE06 single point with band energies (10 atoms, 100 k-points, bands at 13 k-points): 22 s on 16 vCPUs (AMD EPYC).", "r²SCAN+U single point with independent-particle optics, 2 runs (10 atoms, 360 k-points): 33 s (1 k-point for the optics, 36 empty bands) and 8.6 min (47 empty bands) on 4 vCPUs (AMD EPYC).", "Together these used 42 vCPU-minutes."]}}